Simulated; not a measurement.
{"formula": "Th", "space_group": "Im-3m", "property": "relaxed structure and formation energy", "method": {"name": "r²SCAN", "program": "our DFT code", "known_error": "On elements in our tests, it missed measured volumes by 1.5% on average. Its competing phases and elements may have used any of our builds. Put on one zero, their energies agreed within 0.13 meV per atom in nine of ten, but about one magnetic run in fifty ended in another state."}, "notes": ["A learned potential took the relaxation's first steps, and DFT finished it. No distortion of lower symmetry was looked for, except any that an order of spins or orbitals brings, so the crystal may be unstable against one.", "The values with spin–orbit coupling rest on a further run, with no atom moved. All the others leave it out. In our tests on six compounds, our DFT code and VASP differed by 0.01 eV per atom on average in the coupling's effect on the formation energy.", "The hull is built from a list of measured and predicted phases of these elements, in the same method. Most of those were relaxed by a learned potential and then loosely by DFT, which in a few left the potential's cell as it was.", "In our tests the cohesive energies of Th to Cm missed by up to 1 eV per atom.", "The states at the Fermi level are averaged over about 0.1 eV.", "The formation energy is relative to fcc Th.", "A real form can lie above another if it is made at high pressure or temperature. DFT can also misrank two forms, as r²SCAN puts rutile above anatase, and hcp Co above bcc.", "Thorium has no stable isotope, so this crystal is radioactive."], "caution": "Some of these results are doubtful; see the notes after them.", "values": {"formation_energy_eV_per_atom": 0.16, "energy_above_hull_meV_per_atom": 163, "cohesive_energy_eV_per_atom": 5.78, "band_gap_eV": 0.0, "states_at_fermi_level_per_eV_per_atom": 1.4, "unenhanced_sommerfeld_coefficient_mJ_per_K2_per_mol_of_atoms": 3.3, "density_g_per_cm3": 11.87, "volume_Å3_per_atom": 32.46, "magnetic_order": "none", "formation_energy_with_spin_orbit_eV_per_atom": 0.143, "band_gap_with_spin_orbit_eV": 0.0, "states_at_fermi_level_with_spin_orbit_per_eV_per_atom": 1.33, "dimensions_of_bonding": 3, "is_polar": false, "nearest_neighbours_Å": {"Th–Th": 3.48}, "neighbours": {"Th": "14 Th (8 at 3.48 and 6 at 4.02 Å)"}}, "measured": ["The measured melting point is 2023 K (quoted by Ushakov et al., Materials, 2023).", "Measured on Th (α, Fm-3m): Sommerfeld coefficient 4.3 mJ/(K²·mol of atoms).", "Measured on Th (α, A1, Fm-3m): Sommerfeld coefficient 4.32 mJ/(K²·mol of atoms).", "Measured on Th (Fm-3m): Sommerfeld coefficient 4.31 mJ/(K²·mol of atoms).", "Measured on Th (Fm-3m): band gap 0 eV (a metal, no gap).", "Measured on Th (Fm-3m): cohesive energy 5.93 eV per atom (0 K).", "Measured on Th (Fm-3m): cohesive energy 598 kJ/mol, or 6.2 eV per atom (0 K).", "Measured on Th (Fm-3m): cohesive energy 136.6 kcal/mol (enthalpy of atomisation at 298 K).", "Measured: density 11.1 g/cm³ (β, bcc, high-temperature phase).", "Measured: volume 34.71 Å³/atom (diffraction)."], "structure": {"cell": {"a": 4.019}, "sites": [["Th", "2a", 0, 0, 0]], "relaxed_in": "r²SCAN", "before_relaxation": {"source": "a calculated one from the Materials Project", "space_group": "Im-3m", "cell": {"a": 4.037}, "sites": [["Th", "2a", 0, 0, 0]]}}, "notes_on_the_results": {"notes": ["In a separate calculation of its elastic constants at 0 K, a strain lowered the structure's energy, so it came out mechanically unstable. These values are for it undistorted.", "The crystal lies 163 meV per atom above another structure of this formula, a measured one (COD 9008485) in space group Fm-3m. That structure has a formation energy of −0.003 eV per atom and 31.8 Å³ per atom, and is listed with 1 atom in its primitive cell. On its own mesh of k-points, that structure's gap is zero in r²SCAN.", "The relaxed crystal is itself among the listed phases, one from the Materials Project, and the Materials Project or the COD lists a sample in its space group.", "No lower state came from starting with parallel spins."]}, "run_times": {"relaxation_and_ground_state": ["Our DFT code, r²SCAN single point, 3 runs (1 atom): from 4 s (12×12×12 k-mesh, light settings) to 6 s (12×12×12 k-mesh, spin-polarised, light settings) on 4 vCPUs (AMD EPYC), summing to 15 s.", "Our DFT code, r²SCAN relaxation, 2 runs (1 atom, 4 steps): 8 s (15×15×15 k-mesh) and 10 s (19×19×19 k-mesh) on 4 vCPUs (AMD EPYC).", "Our DFT code, r²SCAN single point with band energies (1 atom, 11×11×11 k-mesh, bands at 232 k-points): 6 s on 4 vCPUs (AMD EPYC).", "Our DFT code, r²SCAN single point with density of states (1 atom, 17×17×17 k-mesh): 6 s on 4 vCPUs (AMD EPYC).", "Our DFT code, r²SCAN+SOC single point with density of states (1 atom, 17×17×17 k-mesh): 13 s on 4 vCPUs (AMD EPYC).", "Together these used 3.9 vCPU-minutes."]}}